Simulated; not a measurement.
{"formula": "Hf3Ru4Sn", "space_group": "Pmmm", "property": "Bader charges", "method": {"name": "r²SCAN, with Bader's analysis of the density", "program": "our DFT code", "known_error": "In our tests on over 100 crystals, our DFT code's and VASP's mean charges of an element differed by 0.01 e in the median, and by about 0.3 e at most, in perchlorates, where our DFT code's match a calculation with all the electrons."}, "notes": ["Sites are numbered by element in the order of the structure's list, and are given only where an element's atoms differ by 0.05 e or more.", "A Bader charge is not an oxidation state: in a salt it's usually smaller, and in an alloy it also counts how the atoms share the space.", "Our own script averages the atoms' charges, and gives any maximum of the density on a bond between two like atoms of a non-metal or metalloid to those atoms.", "Electrons between the atoms, as in an electride, count as an atom's unless the density has a maximum there.", "The values leave out spin–orbit coupling."], "values": {"mean_charges_e": {"Hf": 1.63, "Ru": -1.32, "Sn": 0.38}, "charges_of_unlike_sites_e": {"Ru1": -1.51, "Ru2": -1.09, "Ru3": -1.33}, "mean_basin_volumes_Å3": {"Hf": 12.6, "Ru": 19.9, "Sn": 16.5}}, "structure": {"cell": {"a": 3.25, "b": 4.521, "c": 9.098}, "sites": [["Hf", "1a", 0, 0, 0], ["Hf", "2r", 0, 0.5, 0.254], ["Ru", "1f", 0.5, 0.5, 0], ["Ru", "1h", 0.5, 0.5, 0.5], ["Ru", "2s", 0.5, 0, 0.2485], ["Sn", "1c", 0, 0, 0.5]], "relaxed_in": "r²SCAN", "starting_structure": "a calculated one from the Alexandria database"}, "ground_state": {"method": "r²SCAN", "program": "our DFT code", "energy_above_hull_meV_per_atom": 37, "magnetic_order": "none"}, "run_times": {"this_property": ["Our DFT code, r²SCAN single point with Bader charges (8 atoms, 640 k-points): 38 s on 4 vCPUs (AMD EPYC)."]}}